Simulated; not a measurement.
{"formula": "Zn2P2S6", "space_group": "C2/m", "property": "a U for most anions' p and metals' d shells, and the gap", "method": {"name": "ACBN0, starting from the crystal as relaxed in r²SCAN+rVV10", "program": "Octopus 16.4; Quantum ESPRESSO 7.5", "run_in": "PBEsol+U by ACBN0", "as_run": ["Octopus calculated a U, less its J, for each shell below, from its own orbitals and occupations by ACBN0, self-consistently in PBEsol, without spin or spin–orbit coupling and with no atom moved."], "by_quantity": ["band gap: PBEsol with ACBN0's U's"], "in_general": "ACBN0 gives most anions' p shells and most metals' filled or filling d shells a U, from their Hartree–Fock energy, self-consistently in PBEsol without spin–orbit coupling. Its orbitals aren't orthogonalised, which can change gaps by 1 eV. A magnet starts from its ground state's order, and its orbitals' states aren't searched. On 67 crystals, four magnetic, our tests missed measured gaps by 0.5 eV on average, and by up to 2.4. Octopus calculates the U's and the bands, and Quantum ESPRESSO checks the gap with the same U's. Our own scripts read the gaps from them."}, "notes": ["Octopus calculated a U, less its J, for each shell below, from its own orbitals and occupations by ACBN0, self-consistently in PBEsol, without spin or spin–orbit coupling and with no atom moved.", "The band edges were sought on the k-mesh, and at the ground state's own edges and nearest valleys."], "structure": {"cell": {"a": 5.946, "b": 10.297, "c": 6.758, "beta": 106.93}, "sites": [["Zn", "4g", 0, 0.1674, 0], ["P", "4i", 0.4434, 0, 0.8303], ["S", "4i", 0.2505, 0, 0.2462], ["S", "8j", 0.2474, 0.3345, 0.2474]], "relaxed_in": "r²SCAN+rVV10", "starting_structure": "a calculated one from the Materials Project"}, "values": {"band_gap_by_ACBN0_in_eV": 2.77, "mean_U_of_the_most_electronegative_anion's_p_shell_by_ACBN0_in_eV": 3.8}, "notes_on_the_results": {"notes": ["Hubbard U: Zn 3d 12.13, P 3p 0.61, S1 3p 3.80 and S2 3p 3.80 eV. No other shell gets one. A state counts towards a U by its share on that shell, so the U is smaller, often by half, where the shell's band mixes with another.", "Band gap: those U's give 2.77 eV (Quantum ESPRESSO, which checks it, gives 2.79 eV). It is indirect, and the least direct one is 3.15 eV. In plain PBEsol, on the same structure, the gap is 1.93 eV."]}, "run_times": {"this_calculation": ["Octopus, PBEsol ACBN0 self-consistent DFT+U ground state with a second run without U (10 atoms, 32 k-points, 36×36×40 real-space grid): 11 min on 16 vCPUs (AMD EPYC)."]}}